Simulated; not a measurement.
{"formula": "PrP3O9·3H2O", "space_group": "P-6", "property": "Bader charges", "method": {"name": "r²SCAN, with Bader's analysis of the density", "program": "our DFT code", "known_error": "In our tests on ten compounds of lanthanides with 4f in the core, our DFT code's charge on the lanthanide was 0.03 to 0.08 e higher than VASP's, and no other element's differed by more."}, "notes": ["Sites are numbered by element in the order of the structure's list, and are given only where an element's atoms differ by 0.05 e or more.", "A Bader charge is not an oxidation state: in a salt it's usually smaller, and in an alloy it also counts how the atoms share the space.", "Our own script averages the atoms' charges, and gives any maximum of the density on a bond between two like atoms of a non-metal or metalloid to those atoms.", "The remaining notes are on the crystal's structure and ground state.", "Pr is calculated as trivalent, with its 4f electrons held in the core, so their moment and levels are left out. Its PAW file is pslibrary's, regenerated with an added f projector that was set by agreement with VASP.", "Pr's filled 4f level can really lie above the anions' bands, and narrow the gap greatly.", "The gap in r²SCAN is usually too narrow, unless a real 4f level lies inside it."], "values": {"mean_charges_e": {"Pr": 2.46, "H": 0.62, "P": 3.88, "O": -1.49}, "charges_of_unlike_sites_e": {"O1": -1.23, "O2": -1.62, "O3": -1.55}, "mean_basin_volumes_Å3": {"Pr": 16.3, "H": 2.1, "P": 2.9, "O": 16.1}}, "structure": {"cell": {"a": 6.672, "c": 6.137}, "sites": [["Pr", "1a", 0, 0, 0], ["H", "6l", 0.0402, 0.4929, 0.1242], ["P", "3k", 0.386, 0.279, 0.5], ["O", "3j", 0.0325, 0.3999, 0], ["O", "3k", 0.476, 0.0974, 0.5], ["O", "6l", 0.2668, 0.2617, 0.2905]], "relaxed_in": "r²SCAN", "starting_structure": "a calculated one from the Materials Project"}, "ground_state": {"method": "r²SCAN", "program": "our DFT code", "energy_above_hull_meV_per_atom": 30, "magnetic_order_without_4f_moments": "none"}, "notes_on_the_results": {"notes": ["The basins leave out 2% of the cell, where the density is under 0.001 electrons per bohr³."]}, "run_times": {"this_property": ["Our DFT code, r²SCAN single point with Bader charges (22 atoms, 6×6×6 k-mesh): 46 s on 4 vCPUs (AMD EPYC)."]}}